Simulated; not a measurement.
{"formula": "MgZnO2", "space_group": "Pna2_1", "property": "Raman spectrum", "method": {"name": "harmonic modes at Γ, from force constants, Born charges and Raman tensors by perturbation theory in r²SCAN, with Placzek's formula for a powder's areas at 532 nm and 300 K, off resonance", "program": "The DFT code, with our own scripts for the modes, their symmetries and their areas", "known_error": "In our tests on 40 insulators, half of 110 measured Raman lines were met within 1.4%, and nine in ten within 7%; the line of largest area was the one that is measured strongest in 8 of 10 crystals (whose spectra we took from memory), and no efficiency was set against a measured one."}, "notes": ["Strongest means of largest area. Widths aren't calculated, and a narrow line may stand taller.", "Only a few kinds of bond are examined in naming a mode's motion, so it may also stretch others.", "Stability away from Γ wasn't calculated.", "The remaining notes are on the crystal's structure and ground state.", "The gap in r²SCAN is typically 20 to 30% too narrow, by our tests."], "caution": "Some of these results are doubtful; see the notes after them.", "values": {"lines_allowed_by_symmetry": 45, "strongest_line_cm-1": 429, "strongest_line_percent_of_area": 19, "strongest_line_efficiency_1e-9_per_cm_per_sr": 7.2, "total_efficiency_1e-9_per_cm_per_sr": 39, "lines": [{"frequency_cm-1": 108, "symmetry": "B1", "area_percent_of_strongest": "<1", "kinetic_energy_and_motion": "Zn 67%, O 19%"}, {"frequency_cm-1": 115, "symmetry": "A1", "area_percent_of_strongest": 40, "kinetic_energy_and_motion": "Zn 82%"}, {"frequency_cm-1": 121, "symmetry": "A2", "area_percent_of_strongest": 14, "kinetic_energy_and_motion": "Zn 71%, O 17%"}, {"frequency_cm-1": 134, "symmetry": "A2", "area_percent_of_strongest": "<1", "kinetic_energy_and_motion": "Zn 90%"}, {"frequency_cm-1": 154, "symmetry": "B1", "area_percent_of_strongest": 3, "kinetic_energy_and_motion": "Zn 75%"}, {"frequency_cm-1": 155, "symmetry": "B2", "area_percent_of_strongest": 2, "kinetic_energy_and_motion": "Zn 76%"}, {"frequency_cm-1": 158, "symmetry": "A1", "area_percent_of_strongest": 3, "kinetic_energy_and_motion": "Zn 76%"}, {"frequency_cm-1": 183, "symmetry": "B2", "area_percent_of_strongest": "<1", "kinetic_energy_and_motion": "Zn 92%"}, {"frequency_cm-1": 189, "symmetry": "A2", "area_percent_of_strongest": 1, "kinetic_energy_and_motion": "Zn 70%, Mg 16%"}, {"frequency_cm-1": 198, "symmetry": "A1", "area_percent_of_strongest": 2, "kinetic_energy_and_motion": "Mg 55%, O 31%"}, {"frequency_cm-1": 219, "symmetry": "A2", "area_percent_of_strongest": 2, "kinetic_energy_and_motion": "Mg 55%, O 24%, Zn 21%"}, {"frequency_cm-1": 231, "symmetry": "B1", "area_percent_of_strongest": 1, "kinetic_energy_and_motion": "Zn 40%, Mg 39%, O 21%"}, {"frequency_cm-1": 239, "symmetry": "A1", "area_percent_of_strongest": 4, "kinetic_energy_and_motion": "Mg 41%, Zn 36%, O 23%"}, {"frequency_cm-1": 271, "symmetry": "B2", "area_percent_of_strongest": "<1", "kinetic_energy_and_motion": "Mg 40%, Zn 39%, O 21%"}, {"frequency_cm-1": 288, "symmetry": "B1", "area_percent_of_strongest": "<1", "kinetic_energy_and_motion": "Mg 44%, O 31%, Zn 25%"}, {"frequency_cm-1": 292, "symmetry": "A2", "area_percent_of_strongest": 4, "kinetic_energy_and_motion": "Mg 48%, O 31%, Zn 21%"}, {"frequency_cm-1": 340, "symmetry": "B2", "area_percent_of_strongest": 5, "kinetic_energy_and_motion": "Mg 71%, O 17%"}, {"frequency_cm-1": 342, "symmetry": "A1", "area_percent_of_strongest": 13, "kinetic_energy_and_motion": "Mg 59%, O 23%, Zn 19%"}, {"frequency_cm-1": 360, "symmetry": "A2", "area_percent_of_strongest": 1, "kinetic_energy_and_motion": "Mg 59%, O 35%"}, {"frequency_cm-1": 365, "symmetry": "B1", "area_percent_of_strongest": 3, "kinetic_energy_and_motion": "Mg 51%, O 27%, Zn 22%"}, {"frequency_cm-1": 367, "symmetry": "B2", "area_percent_of_strongest": "<1", "kinetic_energy_and_motion": "Mg 55%, O 27%, Zn 18%"}, {"frequency_cm-1": 429, "symmetry": "A1", "area_percent_of_strongest": 100, "kinetic_energy_and_motion": "O 70%, Mg 25%; stretches Zn–O"}, {"frequency_cm-1": 433, "symmetry": "A2", "area_percent_of_strongest": 14, "kinetic_energy_and_motion": "O 81%; stretches Zn–O"}, {"frequency_cm-1": 439, "symmetry": "A1", "area_percent_of_strongest": 73, "kinetic_energy_and_motion": "O 88%; stretches Zn–O"}, {"frequency_cm-1": 452, "symmetry": "B1", "area_percent_of_strongest": 31, "kinetic_energy_and_motion": "O 77%, Mg 17%; stretches Zn–O"}, {"frequency_cm-1": 456, "symmetry": "B2", "area_percent_of_strongest": 27, "kinetic_energy_and_motion": "O 80%; stretches Zn–O"}, {"frequency_cm-1": 456, "symmetry": "B1", "area_percent_of_strongest": 1, "kinetic_energy_and_motion": "O 77%, Mg 16%; stretches Zn–O"}, {"frequency_cm-1": 466, "symmetry": "A2", "area_percent_of_strongest": 55, "kinetic_energy_and_motion": "O 80%; stretches Zn–O"}, {"frequency_cm-1": 485, "symmetry": "B2", "area_percent_of_strongest": 7, "kinetic_energy_and_motion": "O 91%; stretches Mg–O"}, {"frequency_cm-1": 487, "symmetry": "A2", "area_percent_of_strongest": 21, "kinetic_energy_and_motion": "O 77%, Mg 20%; stretches Mg–O and Zn–O"}, {"frequency_cm-1": 492, "symmetry": "A1", "area_percent_of_strongest": 4, "kinetic_energy_and_motion": "O 86%; stretches Zn–O and Mg–O"}, {"frequency_cm-1": 496, "symmetry": "B1", "area_percent_of_strongest": 3, "kinetic_energy_and_motion": "O 65%, Mg 33%; stretches Mg–O"}, {"frequency_cm-1": 504, "symmetry": "B2", "area_percent_of_strongest": 3, "kinetic_energy_and_motion": "O 77%, Mg 22%; stretches Zn–O and Mg–O"}, {"frequency_cm-1": 510, "symmetry": "A1", "area_percent_of_strongest": 25, "kinetic_energy_and_motion": "O 85%; stretches Mg–O and Zn–O"}, {"frequency_cm-1": 527, "symmetry": "B2", "area_percent_of_strongest": 4, "kinetic_energy_and_motion": "O 80%, Mg 19%; stretches Mg–O and Zn–O"}, {"frequency_cm-1": 532, "symmetry": "A2", "area_percent_of_strongest": 2, "kinetic_energy_and_motion": "O 76%, Mg 23%; stretches Mg–O"}, {"frequency_cm-1": 533, "symmetry": "A1", "area_percent_of_strongest": 10, "kinetic_energy_and_motion": "O 76%, Mg 23%; stretches Mg–O"}, {"frequency_cm-1": 538, "symmetry": "B1", "area_percent_of_strongest": "<1", "kinetic_energy_and_motion": "O 94%; stretches Mg–O"}, {"frequency_cm-1": 539, "symmetry": "B2", "area_percent_of_strongest": 5, "kinetic_energy_and_motion": "O 68%, Mg 32%; stretches Mg–O"}, {"frequency_cm-1": 549, "symmetry": "A1", "area_percent_of_strongest": 28, "kinetic_energy_and_motion": "O 65%, Mg 35%; stretches Mg–O"}, {"frequency_cm-1": 550, "symmetry": "B1", "area_percent_of_strongest": 5, "kinetic_energy_and_motion": "O 69%, Mg 31%; stretches Mg–O"}, {"frequency_cm-1": 554, "symmetry": "A2", "area_percent_of_strongest": 5, "kinetic_energy_and_motion": "O 76%, Mg 23%; stretches Mg–O"}, {"frequency_cm-1": 558, "symmetry": "B2", "area_percent_of_strongest": "<1", "kinetic_energy_and_motion": "O 92%; stretches Mg–O and Zn–O"}, {"frequency_cm-1": 577, "symmetry": "B1", "area_percent_of_strongest": 4, "kinetic_energy_and_motion": "O 80%, Mg 19%; stretches Mg–O"}, {"frequency_cm-1": 578, "symmetry": "A2", "area_percent_of_strongest": 8, "kinetic_energy_and_motion": "O 79%, Mg 20%; stretches Mg–O and Zn–O"}], "optical_modes_by_where_symmetry_allows_them": {"Raman": "12A2", "Raman and infrared": "11A1 + 11B1 + 11B2"}, "mean_electronic_permittivity": 3.38}, "structure": {"cell": {"a": 5.644, "b": 6.494, "c": 5.154}, "sites": [["Mg", "4a", 0.0863, 0.1249, 0], ["Zn", "4a", 0.0825, 0.6251, -0.0002], ["O", "4a", 0.083, 0.1232, 0.6164], ["O", "4a", 0.0825, 0.6267, 0.6142]], "relaxed_in": "r²SCAN", "starting_structure": "a calculated one from the Alexandria database"}, "ground_state": {"method": "r²SCAN", "program": "dft", "energy_above_hull_meV_per_atom": 52, "magnetic_order": "none"}, "notes_on_the_results": {"notes": ["The line at 439 cm⁻¹ is 73% as strong as the strongest, so the calculation's error could make them change places.", "In the vibration at 429 cm⁻¹, with the largest move of an atom taken as 0.1 Å, the first-order changes of length include −0.04 to +0.08 Å for Mg–O (1.96 to 1.98 Å long) and −0.07 to +0.11 Å for Zn–O (1.97 to 1.99 Å long).", "With a least direct gap of only 2.72 eV in r²SCAN, the Raman strengths are rough, and in our test a gap of 1.2 eV gave ZnO the wrong strongest line. They grow fast as a gap narrows, so any error in the gap shows in them, and a laser of 2.33 eV that is near the real gap, or above it, gives other strengths, by resonance.", "Polar modes are given at their transverse frequencies, with only the Raman area that is scattered within about 15 cm⁻¹ of those. Their longitudinal and oblique waves scatter at other frequencies, up to 670 cm⁻¹, and are left out of the lines, the total and the shares."]}, "run_times": {"this_property": ["r²SCAN DFPT Γ-point phonons, permittivity and Born charges with their ground state (16 atoms, 96 k-points, further k-points of its own for the field's response): 69 s on 16 vCPUs (AMD EPYC).", "r²SCAN DFPT Raman tensors and χ⁽²⁾ with their ground state (16 atoms, 80 k-points, 150-point k-mesh for the density and further k-points of its own for the field's response): 3.2 min on 16 vCPUs (AMD EPYC).", "Together these used 70 vCPU-minutes."]}}